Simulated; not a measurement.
{"formula": "MgCd4S5", "space_group": "R3m", "property": "point defect", "of": {"defect": "interstitial H"}, "method": {"name": "DD-RSH-CAM supercell at one k-point, with the atoms held where r²SCAN+rVV10 left them after a search in PBEsol, and corrected for its size", "program": "VASP 6.6.1, with our DFT code for the band gap and the permittivities, and pydefect 0.10.1 for the correction", "known_error": "Hydrogen's levels were 0.13 eV from measured ones on average in eight semiconductors."}, "notes": ["Charges from +1 to −1 were calculated, in a supercell of 70 atoms whose images lie 10.9 Å apart. There, at one mean-value k-point, away from Γ, VASP relaxed eleven defect structures with PBEsol, and then, with r²SCAN+rVV10, the best at each charge that the defect held. A relaxation stops, often at its first step in the second functional, once it is predicted to gain under 4 meV more in the first or 8 meV in the second, and that gain is counted. One that runs out of steps may have up to 50 meV left. The size correction (after Kumagai and Oba) uses a static permittivity of 8.2 to 8.3 by axis.", "Only its likeliest places were calculated, so a lower one may have been missed. Only the nearest neighbours are listed, so longer bonds may be left out.", "The remaining notes are on the crystal's structure and ground state.", "The gap in r²SCAN+rVV10 is typically 20 to 30% too narrow, by our tests."], "values": {"host_band_gap_eV": 3.05, "stable_charges": [1, -1], "transition_levels": [{"charges": "+1/-1", "above_valence_band_eV": 2.49, "below_conduction_band_eV": 0.57}]}, "structure": {"cell": {"a": 4.108, "c": 50.325}, "sites": [["Mg", "3a", 0, 0, 0], ["Cd", "3a", 0, 0, 0.2], ["Cd", "3a", 0, 0, 0.398], ["Cd", "3a", 0, 0, 0.6008], ["Cd", "3a", 0, 0, 0.7991], ["S", "3a", 0, 0, 0.1497], ["S", "3a", 0, 0, 0.3476], ["S", "3a", 0, 0, 0.5506], ["S", "3a", 0, 0, 0.7488], ["S", "3a", 0, 0, 0.9515]], "relaxed_in": "r²SCAN+rVV10", "starting_structure": "a calculated one from the Alexandria database"}, "ground_state": {"method": "r²SCAN+rVV10", "program": "our DFT code", "energy_above_hull_meV_per_atom": 16, "magnetic_order": "none"}, "notes_on_the_results": {"notes": ["VASP then ran DD-RSH-CAM on three of the defect's structures and on the perfect cell, with the atoms held. Those are the states that were stable in r²SCAN or might become so, and the hybrid hasn't tested any other charge. The valence-band top is the perfect cell's highest level, moved by r²SCAN's step from its k-point to the true top, and the gap of 3.1 eV is DD-RSH-CAM's by our DFT code. DD-RSH-CAM's share of exact exchange falls from 100% at short range to 20% at long range, which is the inverse of the crystal's electronic permittivity, and is half way between at 0.4 Å.", "As the Fermi level rises through the gap, the defect's charge goes from +1 to −1. (+1/−1) lies 2.49 eV above the valence-band top and 0.57 eV below the conduction-band bottom. It takes more than one electron at once (negative U), and there the charge 0 lies 0.53 eV higher by a hydrogen-like estimate.", "Counting from the valence-band top, the study from r²SCAN+rVV10's energies, in HSE06's gap of 2.4 eV, has (+1/−1) at 1.82 eV. That puts (+1/−1) 0.56 eV below HSE06's conduction-band bottom.", "At a charge of +1, it has 1 S at 1.35 Å, and one Cd atom has moved 0.8 Å away from it. At a charge of −1, it has 3 Mg at 2.02 Å."]}, "run_times": {"this_property": ["Our DFT code, r²SCAN DFPT permittivity and Born charges with their ground state (10 atoms, 100 k-points, further k-points of its own for the field's response): 23 s on 16 vCPUs (AMD EPYC).", "Our DFT code, RPA@r²SCAN dielectric matrix at one q-point with its ground state (10 atoms, 4 k-points, 1,023 empty bands, 150 eV screening cutoff): 18 s on 16 vCPUs (AMD EPYC).", "Our DFT code, DD-RSH-CAM single point (10 atoms, 49 k-points): 42 s on 16 vCPUs (AMD EPYC).", "Our DFT code, r²SCAN single point, 2 runs (10 atoms): 7 s (49 k-points) and 14 s (196 k-points) on 4 vCPUs (AMD EPYC).", "Our DFT code, r²SCAN single point with band energies, 3 runs (10 atoms): from 8 s (49 k-points, bands at 3 k-points) to 14 s (49 k-points, bands at 28 k-points) on 4 vCPUs (AMD EPYC), summing to 35 s.", "Our DFT code, HSE06 single point (10 atoms, 49 k-points): 30 s on 16 vCPUs (AMD EPYC).", "Our DFT code, r²SCAN DFPT Γ-point phonons, permittivity and Born charges with their ground state (10 atoms, 100 k-points, further k-points of its own for the field's response): 67 s on 16 vCPUs (AMD EPYC).", "pydefect, finite-size charge corrections, 17 runs: 2 to 4 s each on 4 vCPUs, summing to 41 s.", "Its runs, timed or not, include those on the perfect crystal, and the semilocal search for the defect's structures."]}}